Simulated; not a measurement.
{"material": "amorphous Sc₂Si₂O₇ on 4H-SiC", "family": "amorphous insulators on GaN and silicon carbide", "design": {"channel": "4H-SiC", "host": "Si", "guest": "Sc", "share": 0.5, "nitrogen": 0}, "what": "one periodic stack of amorphous Sc₂Si₂O₇ and 4H-SiC(0001), with two interfaces", "formula": "Sc18C120H24O75Si138", "method": "Quenched from the melt with the learned potential PET-MAD, and partly relaxed in r²SCAN with the channel's inner planes held. The barriers use this stack's line-up, HSE06 edges for the channel, and dielectric-dependent PBE0 edges for the vibrating glass. The channel is two mirrored halves, whose backs are capped with hydrogen and face each other across a gap.", "check_against_measurements": {"summary": "Barriers for holes were compared with 18 photoemission values from three groups, mostly of simple oxides on GaN. A change of insulator within one group's values was 0.63 eV off, against 1.03 eV for predicting no change, but among the metal oxides alone it was hardly better than predicting no change. Barriers for electrons failed the same check (1.6 eV off, no better than no change), and oxynitrides, the interface's own dipole and the other properties are unchecked.", "properties": {"barrier for holes": {"bar": "missed, with an error in a change of 0.63 eV, where 0.5 was allowed and predicting no change gives 1.03", "least_change_taken_as_resolved": "0.65 eV"}}, "failed": {"barrier for electrons": "an error in a change of 1.63 eV, against a bar of 0.50 and 1.60 for predicting no change"}}, "known_limit": "Against 12 measured cases on GaN and SiC, ten of this method's conduction edges were within about 0.8 eV, as often high as low. MgO's was about 3 eV too low, and that of an oxide of Al and Ti 1.5 eV too high. So a change in the barrier for electrons between insulators was no better than predicting none.", "caveats": ["By our own rule, a cell is partly crystallised if its cations' strongest Bragg peak is over half a perfect crystal's. Glassy ones have 0.15 to 0.4 of it, and some lie between.", "The hybrid's gaps of these glasses can miss those of real films by about 2 eV either way. Silica's is 9.9 eV against a measured 8.9 (Afanas'ev and Stesmans, 2000), and MgO's barriers on GaN are 2.3 eV for holes and 0.1 for electrons, against a measured 1.2 and 2.8 (Supardan and colleagues, 2019)."], "against_photoemission": "This very pair wasn't compared. In the check's SiO₂ on 4H-SiC, the insulator's conduction edge over the channel's valence edge is 0.13 eV above one group's measured value, and the barrier for holes is 0.88 eV above one group's measured value. This design may miss by another amount.", "quench_ps": 13.8, "partly_crystallised": false, "strongest_bragg_peak_of_the_cations": 0.179, "barriers_ev": {"electrons": 1.2, "holes": 3.124}, "r2scan_gap_at_one_k_point_ev": 2.039, "largest_force_left_ev_angstrom": 0.111, "structure_from_learned_potential": {"lattice_angstrom": [[9.228, 5.328, 0.0], [-9.228, 5.328, 0.0], [0.0, 0.0, 45.449]], "sites_fractional": [["Si", 0.9952, 0.4983, 0.6027], ["Si", 0.1624, 0.8315, 0.6033], ["Si", 0.0037, 0.0048, 0.603], ["Si", 0.1638, 0.3333, 0.603], ["Si", 0.3247, 0.6679, 0.6058], ["Si", 0.3295, 0.1697, 0.6028], ["Si", 0.5016, 0.5038, 0.6062], ["Si", 0.6678, 0.8409, 0.6052], ["Si", 0.4959, 0.0072, 0.6018], ["Si", 0.6662, 0.3376, 0.6029], ["Si", 0.8337, 0.6702, 0.6024], ["Si", 0.8323, 0.167, 0.6002], ["C", 0.1629, 0.6662, 0.5891], ["C", 0.3274, 0.001, 0.5888], ["C", 0.1657, 0.1698, 0.5878], ["C", 0.3326, 0.5038, 0.5917], ["C", 0.4968, 0.8354, 0.5916], ["C", 0.4982, 0.3358, 0.59], ["C", 0.6647, 0.672, 0.5904], ["C", 0.8338, 0.0003, 0.5892], ["C", 0.6661, 0.1698, 0.5883], ["C", 0.8318, 0.5021, 0.5883], ["C", 0.0006, 0.8373, 0.5893], ["C", 0.9989, 0.3337, 0.5884], ["Si", 0.1661, 0.6665, 0.5478], ["Si", 0.3318, 0.0001, 0.5475], ["Si", 0.1665, 0.1671, 0.5472], ["Si", 0.3335, 0.501, 0.5488], ["Si", 0.4992, 0.8329, 0.5486], ["Si", 0.4997, 0.3342, 0.5482], ["Si", 0.6658, 0.6677, 0.5485], ["Si", 0.8334, 0.9992, 0.5475], ["Si", 0.6665, 0.1675, 0.5472], ["Si", 0.833, 0.5003, 0.5475], ["Si", 0.0005, 0.8342, 0.5477], ["Si", 0.0001, 0.3335, 0.5472], ["C", 0.1667, 0.5, 0.5338], ["C", 0.3333, 0.8333, 0.5338], ["C", 0.1667, 1.0, 0.5338], ["C", 0.3333, 0.3333, 0.5338], ["C", 0.5, 0.6667, 0.5338], ["C", 0.5, 0.1667, 0.5338], ["C", 0.6667, 0.5, 0.5338], ["C", 0.8333, 0.8333, 0.5338], ["C", 0.6667, 1.0, 0.5338], ["C", 0.8333, 0.3333, 0.5338], ["C", 0.0, 0.6667, 0.5338], ["C", 0.0, 0.1667, 0.5338], ["Si", 0.1667, 0.5, 0.4922], ["Si", 0.3333, 0.8333, 0.4922], ["Si", 0.1667, 1.0, 0.4922], ["Si", 0.3333, 0.3333, 0.4922], ["Si", 0.5, 0.6667, 0.4922], ["Si", 0.5, 0.1667, 0.4922], ["Si", 0.6667, 0.5, 0.4922], ["Si", 0.8333, 0.8333, 0.4922], ["Si", 0.6667, 1.0, 0.4922], ["Si", 0.8333, 0.3333, 0.4922], ["Si", 0.0, 0.6667, 0.4922], ["Si", 0.0, 0.1667, 0.4922], ["C", 0.1667, 0.6667, 0.4783], ["C", 0.3333, 0.0, 0.4783], ["C", 0.1667, 0.1667, 0.4783], ["C", 0.3333, 0.5, 0.4783], ["C", 0.5, 0.8333, 0.4783], ["C", 0.5, 0.3333, 0.4783], ["C", 0.6667, 0.6667, 0.4783], ["C", 0.8333, 0.0, 0.4783], ["C", 0.6667, 0.1667, 0.4783], ["C", 0.8333, 0.5, 0.4783], ["C", 0.0, 0.8333, 0.4783], ["C", 0.0, 0.3333, 0.4783], ["Si", 0.1667, 0.6667, 0.4368], ["Si", 0.3333, 0.0, 0.4368], ["Si", 0.1667, 0.1667, 0.4368], ["Si", 0.3333, 0.5, 0.4368], ["Si", 0.5, 0.8333, 0.4368], ["Si", 0.5, 0.3333, 0.4368], ["Si", 0.6667, 0.6667, 0.4368], ["Si", 0.8333, 0.0, 0.4368], ["Si", 0.6667, 0.1667, 0.4368], ["Si", 0.8333, 0.5, 0.4368], ["Si", 0.0, 0.8333, 0.4368], ["Si", 0.0, 0.3333, 0.4368], ["C", 1.0, 0.5, 0.423], ["C", 0.1667, 0.8333, 0.423], ["C", 0.0, 0.0, 0.423], ["C", 0.1667, 0.3333, 0.423], ["C", 0.3333, 0.6667, 0.423], ["C", 0.3333, 0.1667, 0.423], ["C", 0.5, 0.5, 0.423], ["C", 0.6667, 0.8333, 0.423], ["C", 0.5, 1.0, 0.423], ["C", 0.6667, 0.3333, 0.423], ["C", 0.8333, 0.6667, 0.423], ["C", 0.8333, 0.1667, 0.423], ["Si", 1.0, 0.5, 0.3814], ["Si", 0.1667, 0.8333, 0.3814], ["Si", 0.0, 0.0, 0.3814], ["Si", 0.1667, 0.3333, 0.3814], ["Si", 0.3333, 0.6667, 0.3814], ["Si", 0.3333, 0.1667, 0.3814], ["Si", 0.5, 0.5, 0.3814], ["Si", 0.6667, 0.8333, 0.3814], ["Si", 0.5, 1.0, 0.3814], ["Si", 0.6667, 0.3333, 0.3814], ["Si", 0.8333, 0.6667, 0.3814], ["Si", 0.8333, 0.1667, 0.3814], ["C", 0.1667, 0.6667, 0.3675], ["C", 0.3333, 0.0, 0.3675], ["C", 0.1667, 0.1667, 0.3675], ["C", 0.3333, 0.5, 0.3675], ["C", 0.5, 0.8333, 0.3675], ["C", 0.5, 0.3333, 0.3675], ["C", 0.6667, 0.6667, 0.3675], ["C", 0.8333, 0.0, 0.3675], ["C", 0.6667, 0.1667, 0.3675], ["C", 0.8333, 0.5, 0.3675], ["C", 0.0, 0.8333, 0.3675], ["C", 0.0, 0.3333, 0.3675], ["H", 0.1667, 0.6667, 0.344], ["H", 0.3333, 0.0, 0.344], ["H", 0.1667, 0.1667, 0.344], ["H", 0.3333, 0.5, 0.344], ["H", 0.5, 0.8333, 0.344], ["H", 0.5, 0.3333, 0.344], ["H", 0.6667, 0.6667, 0.344], ["H", 0.8333, 0.0, 0.344], ["H", 0.6667, 0.1667, 0.344], ["H", 0.8333, 0.5, 0.344], ["H", 0.0, 0.8333, 0.344], ["H", 0.0, 0.3333, 0.344], ["Si", 0.0015, 0.4988, 0.0004], ["Si", 0.1659, 0.8363, 0.9994], ["Si", 0.9999, 0.001, 0.0015], ["Si", 0.1665, 0.3335, 0.001], ["Si", 0.325, 0.6602, 0.999], ["Si", 0.3408, 0.1719, 0.9996], ["Si", 0.5022, 0.5006, 0.9998], ["Si", 0.666, 0.833, 0.0031], ["Si", 0.4974, 0.0001, 0.9978], ["Si", 0.6687, 0.3355, 0.0013], ["Si", 0.8339, 0.6723, 0.9997], ["Si", 0.8293, 0.1643, 0.0008], ["C", 0.1651, 0.6684, 0.0136], ["C", 0.3343, 0.0018, 0.0131], ["C", 0.1696, 0.1673, 0.0128], ["C", 0.3345, 0.5005, 0.0139], ["C", 0.4954, 0.8316, 0.012], ["C", 0.5021, 0.3355, 0.0145], ["C", 0.6668, 0.6667, 0.0146], ["C", 0.8331, 0.0009, 0.0152], ["C", 0.663, 0.1648, 0.0139], ["C", 0.836, 0.5046, 0.013], ["C", 0.0002, 0.8346, 0.0143], ["C", 0.9979, 0.331, 0.0146], ["Si", 0.1664, 0.667, 0.0552], ["Si", 0.334, 0.0006, 0.055], ["Si", 0.1675, 0.1668, 0.0552], ["Si", 0.3337, 0.5004, 0.0553], ["Si", 0.4985, 0.833, 0.0549], ["Si", 0.5, 0.3334, 0.0557], ["Si", 0.6667, 0.6662, 0.0559], ["Si", 0.8336, 0.0005, 0.0562], ["Si", 0.6653, 0.1659, 0.0554], ["Si", 0.8342, 0.5014, 0.0552], ["Si", 1.0, 0.8331, 0.0556], ["Si", 0.9995, 0.3329, 0.0557], ["C", 0.1667, 0.5, 0.0691], ["C", 0.3333, 0.8333, 0.0691], ["C", 0.1667, 1.0, 0.0691], ["C", 0.3333, 0.3333, 0.0691], ["C", 0.5, 0.6667, 0.0691], ["C", 0.5, 0.1667, 0.0691], ["C", 0.6667, 0.5, 0.0691], ["C", 0.8333, 0.8333, 0.0691], ["C", 0.6667, 1.0, 0.0691], ["C", 0.8333, 0.3333, 0.0691], ["C", 0.0, 0.6667, 0.0691], ["C", 0.0, 0.1667, 0.0691], ["Si", 0.1667, 0.5, 0.1108], ["Si", 0.3333, 0.8333, 0.1108], ["Si", 0.1667, 1.0, 0.1108], ["Si", 0.3333, 0.3333, 0.1108], ["Si", 0.5, 0.6667, 0.1108], ["Si", 0.5, 0.1667, 0.1108], ["Si", 0.6667, 0.5, 0.1108], ["Si", 0.8333, 0.8333, 0.1108], ["Si", 0.6667, 1.0, 0.1108], ["Si", 0.8333, 0.3333, 0.1108], ["Si", 0.0, 0.6667, 0.1108], ["Si", 0.0, 0.1667, 0.1108], ["C", 0.1667, 0.6667, 0.1247], ["C", 0.3333, 0.0, 0.1247], ["C", 0.1667, 0.1667, 0.1247], ["C", 0.3333, 0.5, 0.1247], ["C", 0.5, 0.8333, 0.1247], ["C", 0.5, 0.3333, 0.1247], ["C", 0.6667, 0.6667, 0.1247], ["C", 0.8333, 0.0, 0.1247], ["C", 0.6667, 0.1667, 0.1247], ["C", 0.8333, 0.5, 0.1247], ["C", 0.0, 0.8333, 0.1247], ["C", 0.0, 0.3333, 0.1247], ["Si", 0.1667, 0.6667, 0.1662], ["Si", 0.3333, 0.0, 0.1662], ["Si", 0.1667, 0.1667, 0.1662], ["Si", 0.3333, 0.5, 0.1662], ["Si", 0.5, 0.8333, 0.1662], ["Si", 0.5, 0.3333, 0.1662], ["Si", 0.6667, 0.6667, 0.1662], ["Si", 0.8333, 0.0, 0.1662], ["Si", 0.6667, 0.1667, 0.1662], ["Si", 0.8333, 0.5, 0.1662], ["Si", 0.0, 0.8333, 0.1662], ["Si", 0.0, 0.3333, 0.1662], ["C", 1.0, 0.5, 0.1799], ["C", 0.1667, 0.8333, 0.1799], ["C", 0.0, 0.0, 0.1799], ["C", 0.1667, 0.3333, 0.1799], ["C", 0.3333, 0.6667, 0.1799], ["C", 0.3333, 0.1667, 0.1799], ["C", 0.5, 0.5, 0.1799], ["C", 0.6667, 0.8333, 0.1799], ["C", 0.5, 1.0, 0.1799], ["C", 0.6667, 0.3333, 0.1799], ["C", 0.8333, 0.6667, 0.1799], ["C", 0.8333, 0.1667, 0.1799], ["Si", 1.0, 0.5, 0.2216], ["Si", 0.1667, 0.8333, 0.2216], ["Si", 0.0, 0.0, 0.2216], ["Si", 0.1667, 0.3333, 0.2216], ["Si", 0.3333, 0.6667, 0.2216], ["Si", 0.3333, 0.1667, 0.2216], ["Si", 0.5, 0.5, 0.2216], ["Si", 0.6667, 0.8333, 0.2216], ["Si", 0.5, 1.0, 0.2216], ["Si", 0.6667, 0.3333, 0.2216], ["Si", 0.8333, 0.6667, 0.2216], ["Si", 0.8333, 0.1667, 0.2216], ["C", 0.1667, 0.6667, 0.2355], ["C", 0.3333, 0.0, 0.2355], ["C", 0.1667, 0.1667, 0.2355], ["C", 0.3333, 0.5, 0.2355], ["C", 0.5, 0.8333, 0.2355], ["C", 0.5, 0.3333, 0.2355], ["C", 0.6667, 0.6667, 0.2355], ["C", 0.8333, 0.0, 0.2355], ["C", 0.6667, 0.1667, 0.2355], ["C", 0.8333, 0.5, 0.2355], ["C", 0.0, 0.8333, 0.2355], ["C", 0.0, 0.3333, 0.2355], ["H", 0.1667, 0.6667, 0.259], ["H", 0.3333, 0.0, 0.259], ["H", 0.1667, 0.1667, 0.259], ["H", 0.3333, 0.5, 0.259], ["H", 0.5, 0.8333, 0.259], ["H", 0.5, 0.3333, 0.259], ["H", 0.6667, 0.6667, 0.259], ["H", 0.8333, 0.0, 0.259], ["H", 0.6667, 0.1667, 0.259], ["H", 0.8333, 0.5, 0.259], ["H", 0.0, 0.8333, 0.259], ["H", 0.0, 0.3333, 0.259], ["Si", 0.198, 0.1344, 0.8743], ["Sc", 0.1409, 0.4315, 0.7761], ["O", 0.7747, 0.7342, 0.6924], ["O", 0.1779, 0.3283, 0.8071], ["O", 0.6858, 0.8398, 0.9667], ["O", 0.4244, 0.3351, 0.8017], ["O", 0.3039, 0.4977, 0.9189], ["O", 0.2995, 0.6719, 0.6419], ["O", 0.9802, 0.9866, 0.9654], ["O", 0.1343, 0.993, 0.7825], ["O", 0.7462, 0.085, 0.852], ["Sc", 0.398, 0.2687, 0.7106], ["O", 0.8376, 0.4865, 0.8247], ["Si", 0.7408, 0.5469, 0.7413], ["O", 0.5918, 0.5254, 0.8399], ["O", 0.7045, 0.0646, 0.7459], ["Sc", 0.1412, 0.8668, 0.8209], ["O", 0.6181, 0.8243, 0.7201], ["O", 0.5224, 0.8224, 0.7733], ["O", 0.9131, 0.9625, 0.734], ["O", 0.5164, 0.4956, 0.9643], ["O", 0.2088, 0.3234, 0.7452], ["Si", 0.4056, 0.7909, 0.7992], ["O", 0.9535, 0.2535, 0.7615], ["O", 0.3562, 0.8775, 0.6805], ["O", 0.5868, 0.1937, 0.8412], ["O", 0.9741, 0.3819, 0.7047], ["Sc", 0.6342, 0.9522, 0.9347], ["O", 0.6475, 0.0675, 0.6791], ["O", 0.0483, 0.3961, 0.9199], ["Sc", 0.277, 0.9495, 0.753], ["O", 0.3385, 0.5703, 0.867], ["O", 0.7129, 0.1606, 0.7976], ["O", 0.8086, 0.1522, 0.965], ["O", 0.7615, 0.7995, 0.8609], ["O", 0.158, 0.3116, 0.639], ["O", 0.9094, 0.585, 0.733], ["O", 0.3318, 0.6186, 0.8051], ["Si", 0.6883, 0.6298, 0.8674], ["Si", 0.2258, 0.7466, 0.6623], ["Sc", 0.1468, 0.3816, 0.8829], ["O", 0.8412, 0.6752, 0.6374], ["O", 0.6708, 0.32, 0.9111], ["Si", 0.7691, 0.8192, 0.7199], ["O", 0.1605, 0.8172, 0.6394], ["Sc", 0.8317, 0.9912, 0.8792], ["O", 0.7554, 0.7068, 0.7492], ["O", 0.6835, 0.8771, 0.6418], ["O", 0.7408, 0.4801, 0.7755], ["O", 0.2895, 0.8491, 0.7919], ["Sc", 0.3641, 0.4598, 0.8291], ["Si", 0.5617, 0.9071, 0.7417], ["O", 0.3068, 0.1713, 0.6388], ["Si", 0.9287, 0.5576, 0.8563], ["Sc", 0.5438, 0.3666, 0.9377], ["O", 0.8107, 0.5829, 0.8751], ["Sc", 0.2463, 0.2176, 0.7779], ["O", 0.8385, 0.0045, 0.7915], ["O", 0.1675, 0.3429, 0.9653], ["O", 0.9883, 0.4768, 0.6379], ["O", 0.5988, 0.4469, 0.7225], ["Si", 0.4829, 0.0382, 0.6717], ["O", 0.025, 0.0282, 0.6392], ["O", 0.0454, 0.1397, 0.8825], ["Sc", 0.9155, 0.8892, 0.7752], ["O", 0.7552, 0.1211, 0.9081], ["Si", 0.9051, 0.5636, 0.7922], ["O", 0.0762, 0.7014, 0.8492], ["Si", 0.1667, 0.1743, 0.6532], ["O", 0.5691, 0.5813, 0.8955], ["O", 0.0103, 0.4811, 0.9646], ["O", 0.3671, 0.184, 0.9629], ["O", 0.1689, 0.8539, 0.9637], ["O", 0.1897, 0.2006, 0.6888], ["Sc", 0.8351, 0.3144, 0.9384], ["O", 0.2901, 0.3085, 0.8657], ["O", 0.4873, 0.0339, 0.6364], ["O", 0.8068, 0.8896, 0.9192], ["O", 0.6747, 0.3425, 0.6387], ["O", 0.4231, 0.9219, 0.7349], ["Si", 0.4356, 0.622, 0.8975], ["O", 0.4899, 0.9929, 0.9606], ["Sc", 0.016, 0.2099, 0.7168], ["Si", 0.1763, 0.4765, 0.9457], ["O", 0.8822, 0.0703, 0.6856], ["O", 0.3515, 0.1548, 0.747], ["O", 0.2919, 0.6307, 0.9634], ["O", 0.2653, 0.0943, 0.9033], ["O", 0.8228, 0.4849, 0.6842], ["Si", 0.9652, 0.5312, 0.7038], ["O", 0.1733, 0.0239, 0.8478], ["O", 0.5013, 0.9086, 0.8254], ["O", 0.9496, 0.7323, 0.7966], ["O", 0.8326, 0.7033, 0.9633], ["O", 0.9376, 0.4202, 0.8702], ["Si", 0.6318, 0.0753, 0.8275], ["O", 0.0304, 0.535, 0.7828], ["O", 0.4641, 0.1605, 0.6881], ["O", 0.8271, 0.1597, 0.6369], ["O", 0.1156, 0.6605, 0.69], ["Sc", 0.6069, 0.3704, 0.8156], ["Si", 0.8081, 0.1203, 0.7746], ["Sc", 0.8287, 0.3305, 0.6612], ["O", 0.681, 0.3436, 0.9654], ["Sc", 0.7312, 0.2463, 0.8769], ["O", 0.5189, 0.5091, 0.6415], ["Si", 0.8358, 0.8504, 0.9512], ["Sc", 0.6986, 0.5631, 0.6658], ["O", 0.5005, 0.7864, 0.9089], ["Si", 0.7582, 0.0248, 0.6616], ["Sc", 0.3048, 0.0065, 0.9384]]}, "structure_after_r2scan": {"lattice_angstrom": [[9.228, 5.328, 0.0], [-9.228, 5.328, 0.0], [0.0, 0.0, 45.449]], "sites_fractional": [["Si", 0.9967, 0.4976, 0.6022], ["Si", 0.1635, 0.8303, 0.6029], ["Si", 0.0048, 0.0037, 0.6027], ["Si", 0.1651, 0.3323, 0.6028], ["Si", 0.3261, 0.6668, 0.6052], ["Si", 0.3309, 0.1685, 0.6025], ["Si", 0.5027, 0.5024, 0.6057], ["Si", 0.6692, 0.8392, 0.6047], ["Si", 0.4971, 0.0058, 0.6018], ["Si", 0.6676, 0.3367, 0.6025], ["Si", 0.835, 0.6691, 0.6021], ["Si", 0.8325, 0.1649, 0.6001], ["C", 0.164, 0.6653, 0.5888], ["C", 0.3289, 0.0, 0.589], ["C", 0.167, 0.169, 0.5877], ["C", 0.3334, 0.5027, 0.5917], ["C", 0.4981, 0.8347, 0.5916], ["C", 0.4994, 0.3346, 0.5898], ["C", 0.666, 0.6709, 0.5902], ["C", 0.8349, 0.9995, 0.589], ["C", 0.6667, 0.1685, 0.5884], ["C", 0.8329, 0.5014, 0.5881], ["C", 0.0015, 0.8364, 0.5892], ["C", 0.9995, 0.3321, 0.5885], ["Si", 0.1661, 0.6663, 0.5477], ["Si", 0.3319, 0.9999, 0.5476], ["Si", 0.1667, 0.167, 0.5471], ["Si", 0.3336, 0.5007, 0.5487], ["Si", 0.4994, 0.8327, 0.5486], ["Si", 0.4999, 0.3338, 0.5481], ["Si", 0.6661, 0.6675, 0.5484], ["Si", 0.8337, 0.9992, 0.5475], ["Si", 0.6666, 0.1673, 0.5472], ["Si", 0.8332, 0.5002, 0.5474], ["Si", 0.0006, 0.8341, 0.5477], ["Si", 0.0002, 0.3331, 0.5473], ["C", 0.1667, 0.5, 0.5338], ["C", 0.3333, 0.8333, 0.5338], ["C", 0.1667, 1.0, 0.5338], ["C", 0.3333, 0.3333, 0.5338], ["C", 0.5, 0.6667, 0.5338], ["C", 0.5, 0.1667, 0.5338], ["C", 0.6667, 0.5, 0.5338], ["C", 0.8333, 0.8333, 0.5338], ["C", 0.6667, 1.0, 0.5338], ["C", 0.8333, 0.3333, 0.5338], ["C", 0.0, 0.6667, 0.5338], ["C", 0.0, 0.1667, 0.5338], ["Si", 0.1667, 0.5, 0.4922], ["Si", 0.3333, 0.8333, 0.4922], ["Si", 0.1667, 1.0, 0.4922], ["Si", 0.3333, 0.3333, 0.4922], ["Si", 0.5, 0.6667, 0.4922], ["Si", 0.5, 0.1667, 0.4922], ["Si", 0.6667, 0.5, 0.4922], ["Si", 0.8333, 0.8333, 0.4922], ["Si", 0.6667, 1.0, 0.4922], ["Si", 0.8333, 0.3333, 0.4922], ["Si", 0.0, 0.6667, 0.4922], ["Si", 0.0, 0.1667, 0.4922], ["C", 0.1667, 0.6667, 0.4783], ["C", 0.3333, 0.0, 0.4783], ["C", 0.1667, 0.1667, 0.4783], ["C", 0.3333, 0.5, 0.4783], ["C", 0.5, 0.8333, 0.4783], ["C", 0.5, 0.3333, 0.4783], ["C", 0.6667, 0.6667, 0.4783], ["C", 0.8333, 0.0, 0.4783], ["C", 0.6667, 0.1667, 0.4783], ["C", 0.8333, 0.5, 0.4783], ["C", 0.0, 0.8333, 0.4783], ["C", 0.0, 0.3333, 0.4783], ["Si", 0.1667, 0.6667, 0.4368], ["Si", 0.3333, 0.0, 0.4368], ["Si", 0.1667, 0.1667, 0.4368], ["Si", 0.3333, 0.5, 0.4368], ["Si", 0.5, 0.8333, 0.4368], ["Si", 0.5, 0.3333, 0.4368], ["Si", 0.6667, 0.6667, 0.4368], ["Si", 0.8333, 0.0, 0.4368], ["Si", 0.6667, 0.1667, 0.4368], ["Si", 0.8333, 0.5, 0.4368], ["Si", 0.0, 0.8333, 0.4368], ["Si", 0.0, 0.3333, 0.4368], ["C", 1.0, 0.5, 0.423], ["C", 0.1667, 0.8333, 0.423], ["C", 0.0, 0.0, 0.423], ["C", 0.1667, 0.3333, 0.423], ["C", 0.3333, 0.6667, 0.423], ["C", 0.3333, 0.1667, 0.423], ["C", 0.5, 0.5, 0.423], ["C", 0.6667, 0.8333, 0.423], ["C", 0.5, 1.0, 0.423], ["C", 0.6667, 0.3333, 0.423], ["C", 0.8333, 0.6667, 0.423], ["C", 0.8333, 0.1667, 0.423], ["Si", 1.0, 0.5, 0.3814], ["Si", 0.1667, 0.8333, 0.3814], ["Si", 0.0, 0.0, 0.3814], ["Si", 0.1667, 0.3333, 0.3814], ["Si", 0.3333, 0.6667, 0.3814], ["Si", 0.3333, 0.1667, 0.3814], ["Si", 0.5, 0.5, 0.3814], ["Si", 0.6667, 0.8333, 0.3814], ["Si", 0.5, 1.0, 0.3814], ["Si", 0.6667, 0.3333, 0.3814], ["Si", 0.8333, 0.6667, 0.3814], ["Si", 0.8333, 0.1667, 0.3814], ["C", 0.1667, 0.6667, 0.3675], ["C", 0.3333, 0.0, 0.3675], ["C", 0.1667, 0.1667, 0.3675], ["C", 0.3333, 0.5, 0.3675], ["C", 0.5, 0.8333, 0.3675], ["C", 0.5, 0.3333, 0.3675], ["C", 0.6667, 0.6667, 0.3675], ["C", 0.8333, 0.0, 0.3675], ["C", 0.6667, 0.1667, 0.3675], ["C", 0.8333, 0.5, 0.3675], ["C", 0.0, 0.8333, 0.3675], ["C", 0.0, 0.3333, 0.3675], ["H", 0.1667, 0.6667, 0.344], ["H", 0.3333, 0.0, 0.344], ["H", 0.1667, 0.1667, 0.344], ["H", 0.3333, 0.5, 0.344], ["H", 0.5, 0.8333, 0.344], ["H", 0.5, 0.3333, 0.344], ["H", 0.6667, 0.6667, 0.344], ["H", 0.8333, 0.0, 0.344], ["H", 0.6667, 0.1667, 0.344], ["H", 0.8333, 0.5, 0.344], ["H", 0.0, 0.8333, 0.344], ["H", 0.0, 0.3333, 0.344], ["Si", 0.0021, 0.4971, 0.0002], ["Si", 0.1657, 0.8338, 0.9993], ["Si", 0.9998, 0.9986, 0.0012], ["Si", 0.1668, 0.3315, 0.0011], ["Si", 0.3255, 0.6581, 0.9988], ["Si", 0.3408, 0.1697, 0.9994], ["Si", 0.5025, 0.4986, 0.9995], ["Si", 0.6669, 0.8311, 0.0029], ["Si", 0.4983, 0.9981, 0.9978], ["Si", 0.6698, 0.3341, 0.0011], ["Si", 0.8343, 0.6701, 0.9998], ["Si", 0.83, 0.1623, 0.0007], ["C", 0.1657, 0.6667, 0.0134], ["C", 0.3346, 0.9999, 0.0129], ["C", 0.1696, 0.1653, 0.0127], ["C", 0.3349, 0.4987, 0.0138], ["C", 0.4963, 0.8297, 0.0118], ["C", 0.5027, 0.3337, 0.0143], ["C", 0.6668, 0.6648, 0.0145], ["C", 0.8335, 0.9993, 0.0151], ["C", 0.6638, 0.1637, 0.0137], ["C", 0.8367, 0.503, 0.0129], ["C", 0.0007, 0.8329, 0.0142], ["C", 0.9984, 0.3295, 0.0145], ["Si", 0.1663, 0.6667, 0.0551], ["Si", 0.334, 0.0003, 0.0549], ["Si", 0.1674, 0.1663, 0.0551], ["Si", 0.334, 0.5001, 0.0552], ["Si", 0.4985, 0.8325, 0.0548], ["Si", 0.5001, 0.3331, 0.0555], ["Si", 0.6666, 0.6658, 0.0557], ["Si", 0.8337, 0.0003, 0.0561], ["Si", 0.6653, 0.1656, 0.0553], ["Si", 0.8344, 0.5012, 0.0552], ["Si", 0.0, 0.8328, 0.0555], ["Si", 0.9994, 0.3325, 0.0556], ["C", 0.1667, 0.5, 0.0691], ["C", 0.3333, 0.8333, 0.0691], ["C", 0.1667, 1.0, 0.0691], ["C", 0.3333, 0.3333, 0.0691], ["C", 0.5, 0.6667, 0.0691], ["C", 0.5, 0.1667, 0.0691], ["C", 0.6667, 0.5, 0.0691], ["C", 0.8333, 0.8333, 0.0691], ["C", 0.6667, 1.0, 0.0691], ["C", 0.8333, 0.3333, 0.0691], ["C", 0.0, 0.6667, 0.0691], ["C", 0.0, 0.1667, 0.0691], ["Si", 0.1667, 0.5, 0.1108], ["Si", 0.3333, 0.8333, 0.1108], ["Si", 0.1667, 1.0, 0.1108], ["Si", 0.3333, 0.3333, 0.1108], ["Si", 0.5, 0.6667, 0.1108], ["Si", 0.5, 0.1667, 0.1108], ["Si", 0.6667, 0.5, 0.1108], ["Si", 0.8333, 0.8333, 0.1108], ["Si", 0.6667, 1.0, 0.1108], ["Si", 0.8333, 0.3333, 0.1108], ["Si", 0.0, 0.6667, 0.1108], ["Si", 0.0, 0.1667, 0.1108], ["C", 0.1667, 0.6667, 0.1247], ["C", 0.3333, 0.0, 0.1247], ["C", 0.1667, 0.1667, 0.1247], ["C", 0.3333, 0.5, 0.1247], ["C", 0.5, 0.8333, 0.1247], ["C", 0.5, 0.3333, 0.1247], ["C", 0.6667, 0.6667, 0.1247], ["C", 0.8333, 0.0, 0.1247], ["C", 0.6667, 0.1667, 0.1247], ["C", 0.8333, 0.5, 0.1247], ["C", 0.0, 0.8333, 0.1247], ["C", 0.0, 0.3333, 0.1247], ["Si", 0.1667, 0.6667, 0.1662], ["Si", 0.3333, 0.0, 0.1662], ["Si", 0.1667, 0.1667, 0.1662], ["Si", 0.3333, 0.5, 0.1662], ["Si", 0.5, 0.8333, 0.1662], ["Si", 0.5, 0.3333, 0.1662], ["Si", 0.6667, 0.6667, 0.1662], ["Si", 0.8333, 0.0, 0.1662], ["Si", 0.6667, 0.1667, 0.1662], ["Si", 0.8333, 0.5, 0.1662], ["Si", 0.0, 0.8333, 0.1662], ["Si", 0.0, 0.3333, 0.1662], ["C", 1.0, 0.5, 0.1799], ["C", 0.1667, 0.8333, 0.1799], ["C", 0.0, 0.0, 0.1799], ["C", 0.1667, 0.3333, 0.1799], ["C", 0.3333, 0.6667, 0.1799], ["C", 0.3333, 0.1667, 0.1799], ["C", 0.5, 0.5, 0.1799], ["C", 0.6667, 0.8333, 0.1799], ["C", 0.5, 1.0, 0.1799], ["C", 0.6667, 0.3333, 0.1799], ["C", 0.8333, 0.6667, 0.1799], ["C", 0.8333, 0.1667, 0.1799], ["Si", 1.0, 0.5, 0.2216], ["Si", 0.1667, 0.8333, 0.2216], ["Si", 0.0, 0.0, 0.2216], ["Si", 0.1667, 0.3333, 0.2216], ["Si", 0.3333, 0.6667, 0.2216], ["Si", 0.3333, 0.1667, 0.2216], ["Si", 0.5, 0.5, 0.2216], ["Si", 0.6667, 0.8333, 0.2216], ["Si", 0.5, 1.0, 0.2216], ["Si", 0.6667, 0.3333, 0.2216], ["Si", 0.8333, 0.6667, 0.2216], ["Si", 0.8333, 0.1667, 0.2216], ["C", 0.1667, 0.6667, 0.2355], ["C", 0.3333, 0.0, 0.2355], ["C", 0.1667, 0.1667, 0.2355], ["C", 0.3333, 0.5, 0.2355], ["C", 0.5, 0.8333, 0.2355], ["C", 0.5, 0.3333, 0.2355], ["C", 0.6667, 0.6667, 0.2355], ["C", 0.8333, 0.0, 0.2355], ["C", 0.6667, 0.1667, 0.2355], ["C", 0.8333, 0.5, 0.2355], ["C", 0.0, 0.8333, 0.2355], ["C", 0.0, 0.3333, 0.2355], ["H", 0.1667, 0.6667, 0.259], ["H", 0.3333, 0.0, 0.259], ["H", 0.1667, 0.1667, 0.259], ["H", 0.3333, 0.5, 0.259], ["H", 0.5, 0.8333, 0.259], ["H", 0.5, 0.3333, 0.259], ["H", 0.6667, 0.6667, 0.259], ["H", 0.8333, 0.0, 0.259], ["H", 0.6667, 0.1667, 0.259], ["H", 0.8333, 0.5, 0.259], ["H", 0.0, 0.8333, 0.259], ["H", 0.0, 0.3333, 0.259], ["Si", 0.1993, 0.1242, 0.8743], ["Sc", 0.143, 0.4164, 0.7765], ["O", 0.7725, 0.7144, 0.6932], ["O", 0.1805, 0.3141, 0.8075], ["O", 0.6867, 0.8358, 0.9664], ["O", 0.4282, 0.3238, 0.8017], ["O", 0.3036, 0.4927, 0.9192], ["O", 0.3005, 0.6698, 0.6415], ["O", 0.9793, 0.9823, 0.9652], ["O", 0.1365, 0.9771, 0.7826], ["O", 0.7526, 0.0776, 0.8521], ["Sc", 0.3994, 0.2583, 0.7114], ["O", 0.8387, 0.4752, 0.8261], ["Si", 0.7431, 0.5315, 0.7423], ["O", 0.5931, 0.5123, 0.8408], ["O", 0.7041, 0.0491, 0.746], ["Sc", 0.1442, 0.8554, 0.8211], ["O", 0.6175, 0.8064, 0.7206], ["O", 0.5239, 0.8073, 0.7736], ["O", 0.9122, 0.9431, 0.734], ["O", 0.5162, 0.4917, 0.964], ["O", 0.2143, 0.3128, 0.7462], ["Si", 0.41, 0.778, 0.7999], ["O", 0.9558, 0.24, 0.7608], ["O", 0.3528, 0.8723, 0.6804], ["O", 0.5881, 0.18, 0.8409], ["O", 0.9827, 0.3776, 0.7046], ["Sc", 0.6339, 0.9458, 0.9348], ["O", 0.6444, 0.0515, 0.6798], ["O", 0.0484, 0.3885, 0.9202], ["Sc", 0.2799, 0.9348, 0.7535], ["O", 0.3404, 0.5596, 0.8674], ["O", 0.7175, 0.1485, 0.7975], ["O", 0.8092, 0.1488, 0.9648], ["O", 0.7593, 0.7877, 0.8609], ["O", 0.1591, 0.3093, 0.639], ["O", 0.9129, 0.5743, 0.7338], ["O", 0.3354, 0.6057, 0.8059], ["Si", 0.6882, 0.6187, 0.8682], ["Si", 0.2246, 0.7419, 0.6617], ["Sc", 0.1494, 0.3721, 0.8838], ["O", 0.8423, 0.6714, 0.6371], ["O", 0.6677, 0.3101, 0.9108], ["Si", 0.7675, 0.7995, 0.7206], ["O", 0.161, 0.8148, 0.639], ["Sc", 0.8333, 0.9804, 0.8793], ["O", 0.754, 0.6893, 0.7502], ["O", 0.6874, 0.873, 0.6415], ["O", 0.7447, 0.4661, 0.7765], ["O", 0.2938, 0.8362, 0.7926], ["Sc", 0.3657, 0.4468, 0.8295], ["Si", 0.5625, 0.8907, 0.742], ["O", 0.3088, 0.1699, 0.6386], ["Si", 0.93, 0.548, 0.8576], ["Sc", 0.5442, 0.3612, 0.9381], ["O", 0.8128, 0.5753, 0.8762], ["Sc", 0.248, 0.2026, 0.7784], ["O", 0.8431, 0.9927, 0.7912], ["O", 0.1673, 0.3388, 0.9654], ["O", 0.9904, 0.4767, 0.6375], ["O", 0.5992, 0.4286, 0.7245], ["Si", 0.4842, 0.0304, 0.6719], ["O", 0.027, 0.0265, 0.639], ["O", 0.047, 0.129, 0.8826], ["Sc", 0.9169, 0.8739, 0.7752], ["O", 0.7541, 0.1119, 0.908], ["Si", 0.9078, 0.5496, 0.7935], ["O", 0.0773, 0.6909, 0.8499], ["Si", 0.1685, 0.1721, 0.653], ["O", 0.5689, 0.5711, 0.8962], ["O", 0.011, 0.4789, 0.9642], ["O", 0.3679, 0.1795, 0.9627], ["O", 0.1689, 0.8488, 0.9635], ["O", 0.1919, 0.1968, 0.6887], ["Sc", 0.8347, 0.3094, 0.9384], ["O", 0.2914, 0.298, 0.866], ["O", 0.4913, 0.0321, 0.6366], ["O", 0.808, 0.8801, 0.9189], ["O", 0.6804, 0.3438, 0.6385], ["O", 0.4219, 0.9024, 0.7349], ["Si", 0.4365, 0.6139, 0.898], ["O", 0.4907, 0.9892, 0.9605], ["Sc", 0.0214, 0.2051, 0.7159], ["Si", 0.1747, 0.472, 0.9462], ["O", 0.8862, 0.07, 0.6854], ["O", 0.3495, 0.1379, 0.747], ["O", 0.292, 0.6276, 0.9632], ["O", 0.2687, 0.0844, 0.9029], ["O", 0.8231, 0.4746, 0.6851], ["Si", 0.9677, 0.5235, 0.704], ["O", 0.1747, 0.0153, 0.8475], ["O", 0.5089, 0.897, 0.8256], ["O", 0.9526, 0.7183, 0.7972], ["O", 0.8329, 0.6978, 0.9632], ["O", 0.9373, 0.4097, 0.8712], ["Si", 0.6373, 0.0644, 0.8275], ["O", 0.0321, 0.5195, 0.7843], ["O", 0.468, 0.1549, 0.6882], ["O", 0.8251, 0.1546, 0.637], ["O", 0.1141, 0.6543, 0.6893], ["Sc", 0.6089, 0.359, 0.8161], ["Si", 0.8108, 0.107, 0.7742], ["Sc", 0.8344, 0.3288, 0.6604], ["O", 0.6836, 0.3421, 0.9651], ["Sc", 0.73, 0.2355, 0.8772], ["O", 0.5209, 0.5059, 0.6411], ["Si", 0.8363, 0.8444, 0.9512], ["Sc", 0.6991, 0.5504, 0.6642], ["O", 0.5024, 0.7798, 0.9085], ["Si", 0.7598, 0.019, 0.6616], ["Sc", 0.3071, 0.0003, 0.9388]]}, "definitions": "The barrier for holes is the channel's valence edge less the insulator's, and that for electrons is the insulator's conduction edge less the channel's. By our own rule, the glass's valence edge passes over one filled level for every 20 anions, which in oxides usually puts it 0.2 to 0.7 eV under the highest, and with nitrogen can put it further. Its conduction edge passes over up to as many empty levels that are spread over fewer than ten atoms.", "run_times": ["r²SCAN and HSE06 on the channel's crystal (8 atoms): 8 s on 16 vCPUs (Intel Xeon).", "melt, quench and vibrations of the glass with PET-MAD, 6 runs (110 atoms): 1,724 to 2,504 s each on 4 vCPUs (AMD EPYC).", "r²SCAN relaxation of the glass in the DFT code, 6 runs (110 atoms): 144 to 370 s each on 16 vCPUs (AMD EPYC, Intel Xeon).", "levels of the glass in the DFT code, once with HSE06 and twice with dielectric-dependent PBE0, 6 runs (110 atoms): 204 to 1,012 s each on 16 vCPUs (AMD EPYC).", "melt and quench of the insulator on the channel with PET-MAD, 10 runs (279 atoms): 654 to 3,065 s each on 16 vCPUs (AMD EPYC, Intel Xeon).", "r²SCAN relaxation of the stack in the DFT code, 10 runs (375 atoms): 153 to 298 s each on 16 vCPUs (AMD EPYC, Intel Xeon)."]}